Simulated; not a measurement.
{"formula": "RhTe", "space_group": "P6_3/mmc", "property": "dilute substitutional solute", "of": {"solute": "Si"}, "method": {"name": "r²SCAN supercell, relaxed in a fixed cell and corrected for its strain", "program": "dft", "known_error": "In pure non-magnetic metals, plain r²SCAN missed 22 measured heats of solution by 0.13 eV on average and up to 0.5, 32 changes of volume by 0.6 Å³ and up to 3.8, with transition metals' the worst, and 18 bindings with a vacancy by 0.07 eV and up to 0.2, and all three heats at saturation were 0.3 to 0.7 eV too high; no compound was checked."}, "notes": ["One atom of Si took the place of one of Te or Rh in a supercell of 48 atoms that repeats every 9.9 Å, and the atoms were relaxed in the fixed cell. Each of two unlike sites was calculated.", "The values leave out spin–orbit coupling.", "The remaining notes are on the crystal's structure and ground state.", "A real form can lie above another if it is made at high pressure or temperature. DFT can also misrank two forms, as r²SCAN puts rutile above anatase, and hcp Co above bcc."], "caution": "Some of these results are doubtful; see the notes after them.", "values": {"replaces": "Te", "heat_of_solution_from_its_element_eV": -1.47, "chemical_potential_of_the_replaced_atom_for_that_heat_from_its_element_eV": -0.73, "heat_of_solution_at_saturation_eV": 0.73, "change_of_volume_Å3_per_solute_atom": -6.9}, "structure": {"cell": {"a": 4.021, "c": 5.708}, "sites": [["Rh", "2a", 0, 0, 0], ["Te", "2c", "1/3", "2/3", 0.25]], "relaxed_in": "r²SCAN", "starting_structure": "a measured one from the Crystallography Open Database"}, "ground_state": {"method": "r²SCAN", "program": "dft", "energy_above_hull_meV_per_atom": 54, "magnetic_order": "none"}, "notes_on_the_results": {"notes": ["Its heat of solution on Te is −1.47 eV, counted from Si (space group Fd-3m), so dissolving it gives off heat. By these energies the host lies above a mixture of other phases, and so can't grow in equilibrium. The conditions that those would set stand in for its growth, with a chemical potential, counted from the element at 0 K, of −0.73 eV for Te. The heat would be 1.53 eV on Rh. At saturation the heat on Te is 0.73 eV, with chemical potentials, counted from the elements at 0 K, of −2.20 eV for Si and −0.73 eV for Te, in equilibrium with solid Rh₃Te₂ from Alexandria, solid Rh₃Te₄ from the Materials Project and solid Rh₂Si from the Materials Project. That heat depends on how stable solid Rh₃Te₂ really is, for which only a predicted structure was used. The higher the heat at saturation, the less dissolves. The host lies 35 meV per atom above its competing phases of other formulas, and is taken as level with them for the chemical potentials, which is a convention: setting them by the host and some of those phases could move a heat by many times that much.", "With the Si on Te, relaxing moves the nearest atoms: 6 Rh by 0.35 Å inwards. The Si stays on the site, and as nearest neighbours has 6 Rh at 2.37 Å. By the cell's stress and the host's bulk modulus, each atom of Si would shrink the crystal by 6.9 Å³, or 35% of a mean atom's volume. For the fixed cell's strain, 0.01 eV has been taken off its energy there. This state has no moments, and no run started with one on the solute.", "On Rh the Si would change the volume by +14.9 Å³, and has 2 Rh at 2.20 to 2.34 Å and 6 Te at 2.67 to 3.14 Å.", "No site between the atoms was calculated. Each cell was relaxed again after the Si had been pushed 0.3 Å off its place, so that no symmetry could hold it. That lowered the cell's energy by 0.10 eV for the lone Si on Rh, and the results above are for that form. A lower form may still have been missed. Zero-point motion and the entropy of vibrations are left out.", "The remaining notes are on the crystal's structure and ground state.", "The crystal lies 54 meV per atom above another structure of this formula, one built by analogy with a form of Rh₂SnTe, in space group P2_1/c."]}, "run_times": {"this_property": ["Choice of a supercell: 4 s on 16 vCPUs (AMD EPYC).", "r²SCAN single point, 9 runs: from 29 s (4 atoms, 2,100 k-points) to 2.6 min (48 atoms, 175 k-points) on 16 vCPUs, summing to 11 min.", "r²SCAN relaxation in a fixed cell, 7 runs (48 atoms, 3×3×3 k-mesh): from 22 s (4 steps) to 3.8 min (14 steps) on 16 vCPUs (Intel Xeon), summing to 12 min.", "Together these used 6.3 vCPU-hours.", "Its runs, timed or not, include those on the perfect crystal, but not any shared ones behind its elements' energies and its competing phases."]}}